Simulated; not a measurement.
{"formula": "RbKNpO4", "space_group": "I4mm", "property": "effective masses", "method": {"name": "r²SCAN without spin–orbit coupling or phonons, as the bare bands' conductivity masses, averaged over each edge's carriers at 300 K", "program": "The DFT code and BoltzTraP2 26.3.1"}, "notes": ["A carrier's mass is the harmonic mean over directions.", "The distance to the next band is the least at one k-point, among the states within 0.1 eV of the edge.", "The moments are held in their order, which a real crystal may have lost at 300 K. Another order, even of nearly the same energy, can halve or double a heavy mass.", "Values are capped at 50 mₑ. A heavier mass is only rough, and the interpolation's noise can make it far too light.", "In reality an actinide's 5f bands are much changed by spin–orbit coupling and by correlation, which are left out, so the figures for any edge that is made of them are only a rough guide.", "The remaining notes are on the crystal's structure and ground state.", "A partly filled 5f shell has several states in r²SCAN, and a calculation can end in one that is up to 0.1 eV per atom above the lowest, with another gap and another ranking of the magnetic orders.", "The ground state's moments on neptunium are the spins alone, without the orbital moments that spin–orbit coupling brings. The real moments on neptunium, and their order, may be quite different, or they may vanish.", "r²SCAN puts the filled 5f levels of neptunium too high and the empty ones too low, so the real gap may be much wider than r²SCAN's, as it was by 1.5 to 2 eV in our tests of three dioxides.", "With spin–orbit coupling a gap in r²SCAN is usually too narrow, so it needn't be nearer the real one than the gap without.", "r²SCAN can choose the wrong magnetic order, or give one to a crystal that really has none."], "caution": "Some of these results are doubtful; see the notes after them.", "structure": {"cell": {"a": 4.32, "c": 13.553}, "sites": [["Rb", "2a", 0, 0, 0], ["K", "2a", 0, 0, 0.3008], ["Np", "2a", 0, 0, 0.6541], ["O", "2a", 0, 0, 0.5132], ["O", "2a", 0, 0, 0.7943], ["O", "4b", 0, 0.5, 0.1557]], "relaxed_in": "r²SCAN", "starting_structure": "a calculated one from the Alexandria database"}, "values": {"electron_mass_mₑ": 2.3, "electron_masses_by_direction_mₑ": {"in the ab plane": 1.5, "along c": "over 50"}, "electron_density_of_states_mass_mₑ": 7.8, "effective_density_of_conduction_states_at_300_K_per_cm3": 5.5e+20, "distance_to_the_next_conduction_band_of_its_spin_eV": 0.0, "hole_mass_mₑ": "over 50", "hole_masses_by_direction_mₑ": {"in the ab plane": "over 50", "along c": "over 50"}, "hole_density_of_states_mass_mₑ": 42, "effective_density_of_valence_states_at_300_K_per_cm3": 6.8e+21, "distance_to_the_next_valence_band_of_its_spin_eV": 0.45}, "ground_state": {"method": "r²SCAN", "program": "dft", "energy_above_hull_meV_per_atom": 4, "magnetic_order": "antiferromagnetic"}, "notes_on_the_results": {"notes": ["Electrons: 1.51 mₑ in the ab plane and 16000 along c, with a harmonic mean of 2.26. Their density-of-states mass, with all bands and valleys, is 7.83 mₑ. Two bands of one spin meet at the edge, to within 5 meV.", "Holes: 2600 mₑ in the ab plane and over 100000 along c, with a harmonic mean of 3900. Their density-of-states mass, with all bands and valleys, is 41.8 mₑ. At the edge's own wavevector, the next band of its spin lies 0.95 eV lower. Among the states within 0.1 eV of the edge, that vertical distance falls to about 0.45 eV.", "The gap of these bands, 1.66 eV, is well under HSE06's, 3.53, so their edges may be other states than the real ones, or have other shapes.", "The magnetic cell is twice as large as the crystal's primitive cell. That folds the bands, so the next band can be the same one, brought from another wavevector."], "on_the_method": {"known_error": "We have no test on magnets or on bands as narrow as its holes', whose masses depend strongly on the functional, and whose real carriers often hop as small polarons."}}, "run_times": {"this_property": ["r²SCAN single point with band energies, 6 runs (14 atoms, 144 k-points, spin-polarised): from 21 s (bands at 1 k-point) to 2.6 min (bands at 320 k-points) on 16 vCPUs, summing to 9.0 min.", "BoltzTraP2, band interpolation and Boltzmann transport (14 atoms, 10 bands, 412 irreducible k-points): 6 s on 4 vCPUs (AMD EPYC).", "Together these used 2.4 vCPU-hours."]}}